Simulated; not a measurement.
{"formula": "ZnMnP2O7", "space_group": "P2_1/c", "property": "phonon spectrum", "method": {"name": "harmonic phonons by finite displacements in r²SCAN+U", "program": "The DFT code for the forces and phonopy 4.13 for the interpolation, with our own scripts for the force constants and sums", "known_error": "In our tests of r²SCAN on magnetic insulators, mostly with a U, the highest optical frequency at Γ, without any longitudinal shift, was typically 1% from the measured one and at worst 35% (17 crystals), and the entropy, which lacks the spins' part, up to 22% too low (4)."}, "notes": ["The force constants are from frozen waves at 8 distinct wavevectors, on a superlattice that is at least 14 Å across.", "The LO–TO splitting is from Born charges and ε∞ found by perturbation theory with PBEsol+U, on the crystal as relaxed in PBEsol+U, with a U of 3.9 eV on Mn, so the longitudinal modes and the highest frequency are less sure than the rest.", "The optical frequencies at Γ are without the shift of the longitudinal modes.", "The sums over the modes are given whether or not the crystal survives to each temperature, and leave out anharmonicity, thermal expansion and the spins' part.", "An instability between the calculated wavevectors could be missed, as could a weak one to a uniform strain.", "The Debye temperature is that of a Debye spectrum with the same mean frequency, and can lie far from the usual one, which rests on the sound waves.", "The dispersion's lines are in the reciprocal axes of the conventional cell, and run from Γ up to the wave that doubles the primitive cell. A point with * is interpolated, which is least sure for the lowest branches, and can make a real mode imaginary. At ζ = 0 the longitudinal modes have their shift for that direction. Only the lowest and the highest modes are listed, and … stands for the rest.", "Wavevectors q are in the reciprocal axes of the conventional cell.", "The remaining notes are on the crystal's structure and ground state.", "In our tests on oxides of divalent Mn or Ni, the gap in r²SCAN with a U was mostly too narrow, by up to 1.8 eV.", "r²SCAN+U can choose the wrong magnetic order, or give one to a crystal that really has none."], "structure": {"cell": {"a": 7.05, "b": 8.489, "c": 9.085, "beta": 112.68}, "sites": [["Zn", "4e", 0.1975, 0.0603, 0.3154], ["Mn", "4e", 0.2637, 0.068, 0.8946], ["P", "4e", 0.0315, 0.7199, 0.9682], ["P", "4e", 0.4356, 0.7362, 0.2549], ["O", "4e", 0.0115, 0.0887, 0.6547], ["O", "4e", 0.0445, 0.6182, 0.3985], ["O", "4e", 0.1235, 0.2248, 0.4519], ["O", "4e", 0.2494, 0.6728, 0.0983], ["O", "4e", 0.3817, 0.24, 0.296], ["O", "4e", 0.3809, 0.6047, 0.7987], ["O", "4e", 0.466, 0.61, 0.3813]], "relaxed_in": "r²SCAN+U (U = 1.7 eV on Mn)", "starting_structure": "a calculated one from the Materials Project"}, "values": {"has_imaginary_modes": false, "highest_frequency_cm-1": 1234, "optical_frequencies_at_gamma_cm-1": [65, 85, 92, 93, 107, 108, 109, 110, 117, 120, 120, 127, 130, 130, 143, 144, 147, 152, 155, 156, 161, 163, 164, 171, 174, 176, 180, 180, 186, 195, 196, 200, 204, 207, 207, 214, 220, 222, 224, 229, 235, 237, 244, 251, 252, 261, 269, 269, 272, 278, 283, 284, 299, 309, 313, 329, 333, 338, 341, 357, 359, 368, 378, 396, 397, 400, 404, 410, 410, 415, 421, 422, 431, 472, 480, 484, 493, 512, 513, 515, 518, 522, 524, 538, 542, 545, 552, 554, 559, 560, 567, 570, 575, 588, 592, 594, 606, 716, 719, 722, 731, 929, 941, 948, 950, 1021, 1023, 1033, 1034, 1047, 1047, 1048, 1051, 1053, 1060, 1066, 1067, 1071, 1072, 1081, 1085, 1103, 1104, 1140, 1149, 1165, 1168, 1196, 1224], "highest_longitudinal_frequency_at_gamma_cm-1": 1233, "frequencies_at_zone_boundary_cm-1": {"q = (0, 1/2, 0)": [56, 56, 72, 72, 82, 82, 96, 96, 106, 106, 115, 115, 121, 121, 134, 134, 136, 136, 143, 143, 148, 148, 160, 160, 164, 164, 170, 170, 180, 180, 190, 190, 192, 192, 205, 205, 205, 205, 217, 217, 221, 221, 237, 237, 243, 243, 254, 254, 262, 262, 266, 266, 281, 281, 295, 295, 324, 324, 331, 331, 347, 347, 359, 359, 375, 375, 397, 397, 403, 403, 411, 411, 416, 416, 423, 423, 476, 476, 491, 491, 513, 513, 517, 517, 521, 521, 539, 539, 551, 551, 557, 557, 566, 566, 569, 569, 597, 597, 603, 603, 721, 721, 726, 726, 936, 936, 948, 948, 1023, 1023, 1034, 1034, 1046, 1046, 1054, 1054, 1058, 1058, 1071, 1071, 1076, 1076, 1090, 1090, 1106, 1106, 1132, 1132, 1190, 1190, 1233, 1233], "q = (0, 0, 1/2)": [65, 65, 72, 72, 90, 90, 96, 96, 106, 106, 119, 119, 126, 126, 132, 132, 138, 138, 147, 147, 148, 148, 157, 157, 159, 159, 173, 173, 178, 178, 189, 189, 192, 192, 192, 192, 211, 211, 216, 216, 220, 220, 236, 236, 245, 245, 248, 248, 262, 262, 276, 276, 284, 284, 294, 294, 313, 313, 334, 334, 342, 342, 350, 350, 384, 384, 386, 386, 404, 404, 407, 407, 423, 423, 425, 425, 478, 478, 490, 490, 509, 509, 516, 516, 542, 542, 546, 546, 551, 551, 558, 558, 565, 565, 574, 574, 590, 590, 601, 601, 717, 717, 726, 726, 940, 940, 957, 957, 1022, 1022, 1034, 1034, 1046, 1046, 1053, 1053, 1058, 1058, 1065, 1065, 1080, 1080, 1099, 1099, 1119, 1119, 1157, 1157, 1166, 1166, 1210, 1210], "q = (1/2, 0, 1/2)": [68, 68, 79, 79, 89, 89, 93, 93, 101, 101, 117, 117, 120, 120, 127, 127, 131, 131, 146, 146, 149, 149, 160, 160, 163, 163, 174, 174, 175, 175, 184, 184, 189, 189, 200, 200, 206, 206, 214, 214, 224, 224, 231, 231, 235, 235, 246, 246, 260, 260, 270, 270, 292, 292, 302, 302, 310, 310, 330, 330, 347, 347, 352, 352, 388, 388, 392, 392, 407, 407, 412, 412, 417, 417, 430, 430, 473, 473, 487, 487, 506, 506, 510, 510, 537, 537, 540, 540, 553, 553, 557, 557, 565, 565, 578, 578, 588, 588, 599, 599, 718, 718, 727, 727, 946, 946, 972, 972, 1020, 1020, 1031, 1031, 1041, 1041, 1050, 1050, 1058, 1058, 1064, 1064, 1070, 1070, 1095, 1095, 1111, 1111, 1149, 1149, 1180, 1180, 1222, 1222], "q = (1/2, 1/2, 1/2)": [77, 77, 81, 81, 93, 93, 100, 100, 102, 102, 112, 112, 116, 116, 129, 129, 135, 135, 144, 144, 150, 150, 157, 157, 167, 167, 174, 174, 178, 178, 182, 182, 194, 194, 202, 202, 207, 207, 218, 218, 228, 228, 230, 230, 242, 242, 251, 251, 256, 256, 264, 264, 277, 277, 296, 296, 321, 321, 323, 323, 349, 349, 352, 352, 389, 389, 390, 390, 407, 407, 410, 410, 417, 417, 428, 428, 475, 475, 485, 485, 505, 505, 507, 507, 538, 538, 540, 540, 557, 557, 558, 558, 567, 567, 572, 572, 594, 594, 599, 599, 720, 720, 726, 726, 954, 954, 961, 961, 1020, 1020, 1029, 1029, 1044, 1044, 1052, 1052, 1060, 1060, 1060, 1060, 1076, 1076, 1087, 1087, 1126, 1126, 1128, 1128, 1205, 1205, 1209, 1209], "q = (1/2, 0, 0)": [79, 82, 84, 93, 96, 97, 97, 105, 106, 110, 110, 112, 116, 124, 126, 129, 134, 136, 137, 143, 143, 150, 152, 159, 162, 165, 171, 173, 175, 175, 183, 184, 191, 192, 199, 202, 211, 212, 213, 218, 220, 221, 224, 232, 234, 239, 239, 247, 251, 257, 257, 278, 288, 295, 296, 299, 309, 321, 323, 333, 342, 352, 354, 355, 384, 388, 390, 399, 406, 407, 416, 417, 419, 422, 426, 428, 472, 474, 486, 488, 507, 512, 512, 513, 527, 527, 528, 531, 551, 556, 558, 560, 561, 574, 589, 593, 593, 597, 598, 600, 713, 718, 724, 732, 948, 955, 972, 975, 1018, 1023, 1027, 1034, 1038, 1044, 1053, 1054, 1054, 1059, 1059, 1069, 1071, 1088, 1090, 1090, 1099, 1115, 1121, 1175, 1177, 1177, 1213, 1223], "q = (0, 1/2, 1/2)": [79, 79, 81, 81, 91, 91, 95, 95, 109, 109, 112, 112, 127, 127, 131, 131, 140, 140, 142, 142, 151, 151, 156, 156, 167, 167, 169, 169, 176, 176, 184, 184, 192, 192, 197, 197, 201, 201, 219, 219, 220, 220, 233, 233, 245, 245, 254, 254, 267, 267, 272, 272, 288, 288, 292, 292, 326, 326, 327, 327, 343, 343, 345, 345, 383, 383, 386, 386, 404, 404, 404, 404, 420, 420, 426, 426, 484, 484, 487, 487, 511, 511, 513, 513, 540, 540, 544, 544, 555, 555, 558, 558, 563, 563, 566, 566, 600, 600, 601, 601, 721, 721, 723, 723, 942, 942, 946, 946, 1025, 1025, 1032, 1032, 1048, 1048, 1055, 1055, 1055, 1055, 1064, 1064, 1081, 1081, 1100, 1100, 1112, 1112, 1126, 1126, 1200, 1200, 1215, 1215], "q = (1/2, 1/2, 0)": [81, 81, 85, 85, 92, 92, 103, 103, 112, 112, 120, 120, 126, 126, 130, 130, 134, 134, 139, 139, 150, 150, 154, 154, 162, 162, 172, 172, 178, 178, 189, 189, 192, 192, 200, 200, 206, 206, 215, 215, 218, 218, 234, 234, 235, 235, 248, 248, 261, 261, 265, 265, 281, 281, 294, 294, 317, 317, 327, 327, 347, 347, 352, 352, 389, 389, 395, 395, 403, 403, 414, 414, 423, 423, 424, 424, 474, 474, 486, 486, 506, 506, 513, 513, 527, 527, 529, 529, 556, 556, 559, 559, 572, 572, 587, 587, 595, 595, 601, 601, 714, 714, 729, 729, 951, 951, 965, 965, 1018, 1018, 1032, 1032, 1045, 1045, 1052, 1052, 1058, 1058, 1062, 1062, 1080, 1080, 1092, 1092, 1104, 1104, 1142, 1142, 1201, 1201, 1211, 1211]}, "dispersion_cm-1": {"(ζ, 0, 0)": {"ζ = 0": [0, 0, 0, 65, 85, 92, 93, 107, 109, 109, 110, 117, 120, 120, 127, 130, 130, "…", 1149, 1165, 1168, 1215, 1224], "ζ = 1/4*": [41, 48, 79, 84, 93, 99, 102, 104, 105, 107, 112, 114, 117, 122, 126, "…", 1158, 1172, 1185, 1214, 1220], "ζ = 1/2": [79, 82, 84, 93, 96, 97, 97, 105, 106, 110, 110, 112, 116, 124, 126, 129, "…", 1175, 1177, 1177, 1213, 1223]}, "(0, ζ, 0)": {"ζ = 0": [0, 0, 0, 65, 85, 92, 93, 107, 108, 109, 110, 117, 120, 120, 127, 130, 130, "…", 1149, 1168, 1196, 1224, 1233], "ζ = 1/4*": [29, 39, 66, 70, 84, 85, 91, 104, 105, 108, 110, 115, 119, 123, 126, "…", 1141, 1177, 1196, 1228, 1234], "ζ = 1/2": [56, 56, 72, 72, 82, 82, 96, 96, 106, 106, 115, 115, 121, 121, 134, 134, 136, 136, 143, 143, 148, 148, 160, 160, 164, 164, 170, 170, 180, 180, "…", 1090, 1090, 1106, 1106, 1132, 1132, 1190, 1190, 1233, 1233]}, "(0, 0, ζ)": {"ζ = 0": [0, 0, 0, 65, 85, 92, 93, 107, 109, 110, 111, 117, 120, 120, 127, 130, 130, "…", 1154, 1165, 1168, 1196, 1224], "ζ = 1/4*": [34, 37, 60, 77, 81, 92, 99, 100, 105, 109, 117, 118, 119, 124, 127, "…", 1156, 1165, 1167, 1200, 1220], "ζ = 1/2": [65, 65, 72, 72, 90, 90, 96, 96, 106, 106, 119, 119, 126, 126, 132, 132, 138, 138, 147, 147, 148, 148, 157, 157, 159, 159, 173, 173, 178, 178, "…", 1099, 1099, 1119, 1119, 1157, 1157, 1166, 1166, 1210, 1210]}}, "density_of_states": {"bin_width_cm-1": 100, "percent_of_modes": [6, 21, 16, 10, 9, 14, 1, 3, 0, 3, 12, 4, 2]}, "mean_frequency_cm-1": 480, "mean_frequency_by_element_cm-1": {"Zn": 176, "Mn": 189, "P": 644, "O": 519}, "debye_temperature_of_the_mean_frequency_K": 921, "widest_gap_cm-1": 197, "branch_groups": [{"branches": 64, "range_cm-1": [0, 361], "kinetic_energy_percent": {"O": 53, "Mn": 18, "Zn": 18, "P": 11}}, {"branches": 12, "range_cm-1": [368, 432], "kinetic_energy_percent": {"O": 90}}, {"branches": 4, "range_cm-1": [470, 493], "kinetic_energy_percent": {"O": 91}}, {"branches": 20, "range_cm-1": [505, 613], "kinetic_energy_percent": {"O": 73, "P": 26}}, {"branches": 4, "range_cm-1": [713, 732], "kinetic_energy_percent": {"P": 54, "O": 46}}, {"branches": 4, "range_cm-1": [929, 995], "kinetic_energy_percent": {"O": 81, "P": 19}}, {"branches": 24, "range_cm-1": [1018, 1234], "kinetic_energy_percent": {"O": 68, "P": 32}}], "zero_point_energy_meV_per_atom": 89.3, "vibrational_free_energy_meV_per_atom": {"50 K": 89, "100 K": 88, "200 K": 80, "298 K": 66, "600 K": -10, "1000 K": -162}, "vibrational_entropy_J_per_K_mol_atoms": {"50 K": 1.0, "100 K": 4.2, "200 K": 11.1, "298 K": 17.0, "600 K": 30.5, "1000 K": 42.1}, "isochoric_heat_capacity_J_per_K_mol_atoms": {"50 K": 2.5, "100 K": 7.0, "200 K": 13.0, "298 K": 16.5, "600 K": 21.6, "1000 K": 23.6}, "isochoric_specific_heat_at_298_K_J_per_g_K": 0.619, "mean_on_site_force_constant_N_per_m": {"Zn": 154, "Mn": 140, "P": 1008, "O": 360}, "rms_displacement_along_one_axis_at_298_K_Å": {"Zn": 0.084, "Mn": 0.082, "P": 0.068, "O": 0.095}, "rms_displacement_along_one_axis_at_0_K_Å": {"Zn": 0.043, "Mn": 0.044, "P": 0.039, "O": 0.058}, "rms_displacement_by_axis_at_298_K_Å": {"Zn": {"a": 0.078, "b": 0.074, "c": 0.093}, "Mn": {"a": 0.081, "b": 0.075, "c": 0.093}, "P": {"a": 0.065, "b": 0.068, "c": 0.07}, "O": {"a": 0.092, "b": 0.09, "c": 0.101}}}, "ground_state": {"method": "r²SCAN+U", "program": "dft", "energy_above_hull_meV_per_atom": 0, "magnetic_order": "antiferromagnetic"}, "notes_on_the_results": {"notes": ["The zone's boundary is listed only where a wave doubles the cell. The softest mode there has 41% of its kinetic energy on O, 21% on P, 20% on Mn and 19% on Zn. O moves furthest.", "The forces are those of its calculated antiferromagnetic order at 0 K."]}, "run_times": {"this_property": ["r²SCAN+U single point, 298 runs (spin-polarised): from 20 s (44 atoms, 32 k-points) to 3.5 min (88 atoms, 16 k-points) on 16 vCPUs, summing to 6.9 h.", "PBEsol+U single point, 2 runs (44 atoms, spin-polarised): 17 s (72 k-points) and 23 s (24 k-points) on 16 vCPUs.", "PBEsol+U relaxation (44 atoms, 24 k-points, spin-polarised, 6 steps): 16 s on 16 vCPUs (AMD EPYC).", "PBEsol+U single point with band energies, 2 runs (44 atoms, 72 k-points, spin-polarised): 84 s (bands at 33 k-points) and 1.9 min (bands at 107 k-points) on 16 vCPUs (Intel Xeon).", "PBEsol+U DFPT permittivity and Born charges with their ground state (44 atoms, 24 k-points, further k-points of its own for the field's response, spin-polarised): 4.6 min on 16 vCPUs (Intel Xeon).", "phonopy, phonon spectrum and thermal properties from given force constants (44 atoms): 24 s on 4 vCPUs (AMD EPYC).", "phonopy, phonon density of states from given force constants (44 atoms): 9 s on 4 vCPUs (AMD EPYC).", "phonopy, phonon dispersion from given force constants (44 atoms): 4 s on 4 vCPUs (AMD EPYC).", "Together these used 113 vCPU-hours."]}}